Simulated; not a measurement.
{"formula": "Ni14AlSb", "space_group": "P4/mmm", "property": "Bader charges", "method": {"name": "r²SCAN, with Bader's analysis of the density", "program": "our DFT code", "known_error": "In our tests on over 100 crystals, our DFT code's and VASP's mean charges of an element differed by 0.01 e in the median, and by about 0.3 e at most, in perchlorates, where our DFT code's match a calculation with all the electrons."}, "notes": ["Sites are numbered by element in the order of the structure's list, and are given only where an element's atoms differ by 0.05 e or more.", "A Bader charge is not an oxidation state: in a salt it's usually smaller, and in an alloy it also counts how the atoms share the space.", "Our own script averages the atoms' charges, and gives any maximum of the density on a bond between two like atoms of a non-metal or metalloid to those atoms.", "Electrons between the atoms, as in an electride, count as an atom's unless the density has a maximum there.", "The values leave out spin–orbit coupling.", "The remaining notes are on the crystal's structure and ground state.", "r²SCAN can give a metal moments that are too large, or that the real one lacks, and can choose the wrong order."], "caution": "The crystal's structure or ground state is in some doubt; see the notes after the results.", "values": {"mean_charges_e": {"Ni": -0.17, "Al": 1.94, "Sb": 0.37}, "charges_of_unlike_sites_e": {"Ni1": 0.03, "Ni2": 0.04, "Ni3": -0.41, "Ni4": 0.0, "Ni5": -0.19}, "mean_basin_volumes_Å3": {"Ni": 11.3, "Al": 5.6, "Sb": 15.3}}, "structure": {"cell": {"a": 5.036, "c": 7.056}, "sites": [["Ni", "1a", 0, 0, 0], ["Ni", "1c", 0.5, 0.5, 0], ["Ni", "2e", 0, 0.5, 0.5], ["Ni", "2f", 0, 0.5, 0], ["Ni", "8r", 0.2459, 0.2459, 0.2389], ["Al", "1b", 0, 0, 0.5], ["Sb", "1d", 0.5, 0.5, 0.5]], "relaxed_in": "r²SCAN", "starting_structure": "a calculated one from the Alexandria database"}, "ground_state": {"method": "r²SCAN", "program": "our DFT code", "energy_above_hull_meV_per_atom": 45, "magnetic_order": "ferromagnetic", "kind_of_order_is_decided_in_this_method": false}, "notes_on_the_results": {"notes": ["The remaining notes are on the crystal's structure and ground state.", "The magnetic order is undecided, since the lowest states are too close to rank with confidence."]}, "run_times": {"this_property": ["Our DFT code, r²SCAN single point with Bader charges (16 atoms, 1,176 k-points, spin-polarised): 1.7 min on 16 vCPUs (AMD EPYC)."]}}